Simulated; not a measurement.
{"formula": "NbI3", "space_group": "C2/c", "property": "band gap", "method": {"name": "HSE06, without phonons or spin–orbit coupling", "program": "dft", "known_error": "In our one test on a magnet of a 4d or 5d metal HSE06's gap was about 2 eV wider than the measured one, and in 44 magnetic insulators of 3d metals it missed by 0.7 eV on average."}, "notes": ["Whether the gap is direct is judged in the zone of the magnetic cell, which is twice as large as the crystal's primitive cell and folds its bands.", "Spin–orbit coupling, which is left out, may change this gap.", "The remaining notes are on the crystal's structure and ground state.", "r²SCAN+rVV10 can choose the wrong magnetic order, or give one to a crystal that really has none."], "caution": "The crystal's structure or ground state is in some doubt; see the notes after the results.", "values": {"band_gap_eV": 1.1, "gap_type": "direct", "least_direct_gap_eV": 1.1, "band_gap_with_spin_orbit_eV": null}, "structure": {"cell": {"a": 12.505, "b": 7.192, "c": 6.467, "beta": 90.68}, "sites": [["Nb", "4a", 0, 0, 0], ["I", "4e", 0, 0.3251, 0.25], ["I", "8f", 0.1625, 0.162, 0.7477]], "relaxed_in": "r²SCAN+rVV10", "starting_structure": "a calculated one from the Materials Project"}, "ground_state": {"method": "r²SCAN+rVV10", "program": "dft", "energy_above_hull_meV_per_atom": 39, "band_gap_eV": 0.34, "band_gap_with_spin_orbit_eV": 0.32, "magnetic_order": "antiferromagnetic"}, "notes_on_the_results": {"notes": ["HSE06 with spin–orbit coupling isn't set up here for magnets. The change that the coupling makes in r²SCAN+rVV10 would leave a gap of 1.08 eV, but what it does to this partly filled shell there needn't hold in HSE06.", "The remaining notes are on the crystal's structure and ground state.", "The crystal's relaxation began in space group C2/m with 8 atoms in the primitive cell, and didn't keep that symmetry.", "Against the structure on which the magnetic orders were first compared, the lowest one's relaxation strains the crystal by up to 3.6%.", "The starting and relaxed structures are both distorted forms of one more symmetric crystal, but about different axes of it. The given structure, and any values by direction, are those of one domain of that distortion. A mixture of domains, or warmth, could average the distortion out."]}, "run_times": {"this_property": ["HSE06 single point with band energies (16 atoms, 18 k-points, bands at 7 k-points, spin-polarised): 1.7 min on 32 vCPUs (AMD EPYC)."]}}